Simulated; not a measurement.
{"formula": "Ca4NiGa", "space_group": "C2/c", "property": "magnetic ground state among collinear orders", "method": {"name": "r²SCAN", "program": "our DFT code", "known_error": "On metals of V to Ni other than oxides and halides in our tests, it told rightly whether a magnet has a net moment or is an antiferromagnet in 82 of 96, made strong magnets' net moments 14% too large on average, and gave moments to 13 of 22 that have no magnetic order. Its competing phases and elements may have used any of our builds. Put on one zero, their energies agreed within 0.13 meV per atom in nine of ten, but about one magnetic run in fifty ended in another state."}, "notes": ["The moments are spins alone, and a site's is that within a sphere whose radius is about 0.4 of its atom's shortest bond.", "The polarisation is averaged over about 0.1 eV.", "Moments that are too large can reverse the polarisation's sign, as they do in iron.", "In our tests r²SCAN made most magnetic metals' net moments too large, a few by over half. A weak moment can be several times too large, and even a large one may not be real."], "caution": "Some of these results are doubtful; see the notes after them.", "values": {"magnetic_order": "ferromagnetic", "kind_of_order_is_decided_in_this_method": true, "net_moment_μB_per_formula_unit": 0.29, "magnetisation_T": 0.02, "site_moments_μB": {"Ni": 0.21}, "spin_polarisation_at_fermi_level_percent": 9, "list_of_orders": [{"order": "parallel spins", "energy_meV_per_magnetic_atom": 0}, {"order": "spins opposed in half of the Ni–Ni pairs at 7.91 Å", "energy_meV_per_magnetic_atom": 3.8}, {"order": "spins opposed in all of the Ni–Ni pairs at 7.91 Å", "energy_meV_per_magnetic_atom": 5.8}, {"order": "no moments", "energy_meV_per_magnetic_atom": 16.2}]}, "structure": {"cell": {"a": 9.23, "b": 13.783, "c": 6.391, "beta": 120.83}, "sites": [["Ca", "8f", 0.1224, 0.1763, 0.0871], ["Ca", "8f", 0.2073, 0.4403, 0.2859], ["Ni", "4e", 0, 0.0034, 0.25], ["Ga", "4e", 0, 0.6352, 0.25]], "relaxed_in": "r²SCAN", "starting_structure": "a calculated one from the Alexandria database"}, "ground_state": {"method": "r²SCAN", "program": "our DFT code", "energy_above_hull_meV_per_atom": 92}, "repeats": [{"of": "relaxation and ground state", "report": ["It gave no result. It was stopped before it finished."], "run_times": {"this_calculation": ["VASP, r²SCAN single point, 2 runs (12 atoms, light settings): 20 min (75 k-points) and 96 min (16 k-points, spin-polarised) on 4 vCPUs (AMD EPYC).", "VASP, r²SCAN single point, 15 runs (spin-polarised): from 18 min (12 atoms, 80 k-points, light settings) to 5.7 h (24 atoms, 48 k-points, light settings) on 16 vCPUs, summing to 43 h.", "VASP, r²SCAN single point (24 atoms, 80 k-points, spin-polarised): 6.6 h on 32 vCPUs (AMD EPYC).", "The learned potential PET-OMat, finite-difference Hessian to precondition DFT's relaxation, 2 runs: 9 s (12 atoms) and 17 s (24 atoms) on 4 vCPUs (AMD EPYC).", "VASP, r²SCAN relaxation (12 atoms, 60 k-points, spin-polarised, 3 steps): 2.9 h on 16 vCPUs (AMD EPYC).", "VASP, r²SCAN relaxation (24 atoms, 40 k-points, spin-polarised, 3 steps): 3.1 h on 32 vCPUs (AMD EPYC).", "Together these used 1047 vCPU-hours."]}}], "notes_on_the_results": {"notes": ["By their coarse meshes of k-points, the list's energies can be several meV off.", "DFT often gives a metal weak moments that the real one lacks, so this one's may not be real.", "This is the lowest state found from 15 collinear starts. The list's distances and energies, per Ni, are from rougher runs with fewer k-points, on the structure relaxed from parallel spins. With the full k-points, and relaxed only where that promised a gain, the best other state lies 5.2 meV per Ni higher."]}}